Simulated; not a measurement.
{"material": "GaN with Y on 16.7% of the cation sites, as a (0001) film at -1% biaxial strain", "series": ["GaN with 8 X on cation sites, in a cell of 48 formula units, as a film at -1% strain: the element X changes", "Wurtzites with 8 Y on cation sites, in a cell of 48 formula units, as a film at -1% strain: the host changes", "GaN with n Y on cation sites, in a cell of 48 formula units, as a film at -1% strain: the number n changes", "GaN with 8 Y on cation sites, in a cell of 48 formula units, as a film: the strain changes"], "method": "Plane-wave PAW DFT in our DFT code, with static nuclei, in a neutral periodic cell of 48 formula units, Ga40Y8N48. Structures were searched with the learned potential PET-MAD, which also proposed the steps, and relaxed on r²SCAN+rVV10's forces at the k-point (¼, ¼, ¼). Values in r²SCAN, PBEsol and LDA are each relaxed again in that functional, on its own lattice, and HSE06's are single points on the r²SCAN+rVV10 structures. Energies, gaps and charges are taken on four k-points that include Γ, after a search for lower electronic states, which also tries spin in the main method, and in the others if the gap is narrow. A gap is between the last filled and the first empty level there, a defect's included. The smooth cutoff is centred at 570 eV, or 510 eV in HSE06. The film is a bulk cell with no surfaces, whose plane is held at this strain from the same composition's stress-free wurtzite phase (positive is tensile). Its height is free. The cations are in one fixed quasi-random arrangement. Coordinations are Hoppe's effective ones, with their weighted bond lengths. The layered structure is the wurtzite's own cell, relaxed with each column's mean buckling held at zero, so it needn't be a minimum. Two cells' levels are lined up by the mean electrostatic potential at their N atoms. There is no vibrational, surface or interface energy.", "known_errors": ["The checks against measurements give mean differences, for r²SCAN+rVV10 unless another method is named. Our marks were set beforehand. A value's is in brackets, and changes between compositions or stresses have to be within 50% of their size, with 80% going the right way.", "The lattice constant a, against AlScN and GaScN films: 0.8% off on 13 values (mark 1%); the changes are 31% off; 9 of 9 go the right way. This met our marks.", "The ratio c/a, against AlScN, AlBN, GaScN and ZnMgO films: 0.9% off on 20 values (mark 1.5%); the changes are 33% off; 12 of 12 go the right way. This met our marks.", "The HSE06 gap, against AlScN, AlBN, AlYN and ZnMgO films: 12% off on 13 values (mark 10%); the changes are 39% off; 7 of 8 go the right way. This missed our marks.", "The dopant's share past which rock salt is lower than wurtzite, against where it first appears in films: 33% off on 4 values (mark 25%). This missed our marks. It's 49% against 35 to 40% in AlScN, 37% against 58% in ZnMgO, and 19% against 30% in AlCrN.", "Other dopants weren't checked, nor the effects of vacancies or strain.", "VASP's r²SCAN+rVV10 differs by 1% on 7 energies (of 339 meV per formula unit on average).", "In undoped crystals, on 33 energies (of 350 meV per formula unit on average), the differences from the RPA are 3% for r²SCAN+rVV10, 5% for r²SCAN, 9% for PBEsol, 6% for LDA and 4% for HSE06.", "A doped cell's stress-free phases are searched twice, the second time harder. So a lower form may remain.", "Another quasi-random arrangement of the dopants changed 36 energies between phases by 5% on average, and 27 meV per formula unit at most."], "energy_over_the_wurtzite_phase_meV_per_formula_unit": {"layered hexagonal (held flat)": {"r²SCAN+rVV10": 491.2, "r²SCAN": 478.5, "PBEsol": 463.5, "LDA": 489.1, "HSE06": 486.1, "methods_agree_on_the_sign": "yes"}}, "lowest_of_these": {"r²SCAN+rVV10": "wurtzite", "r²SCAN": "wurtzite", "PBEsol": "wurtzite", "LDA": "wurtzite", "HSE06": "wurtzite"}, "changes": {"from": "GaN with Y on 16.7% of the cation sites, as a (0001) film at 0% biaxial strain", "the layered hexagonal (held flat) phase's energy over the wurtzite phase's, in meV per formula unit": {"r²SCAN+rVV10": 44.6, "r²SCAN": 39.0, "PBEsol": 43.3, "LDA": 46.9, "HSE06": 40.7, "methods_agree_on_the_sign": "yes"}, "the wurtzite phase's gap, in eV": {"r²SCAN+rVV10": 0.03, "r²SCAN": 0.04, "PBEsol": 0.02, "LDA": 0.02, "HSE06": 0.1, "methods_agree_on_the_sign": "too close to tell"}, "the wurtzite phase's last filled and first empty levels, in eV": {"HSE06": [-0.04, 0.06]}}, "phases": {"wurtzite": {"search": "PET-MAD relaxed 17 starts, of which 17 kept this phase, and r²SCAN+rVV10 refined 1.", "r²SCAN+rVV10": {"a_A": 3.252, "c_A": 5.289, "c_over_a": 1.627, "mean_u": 0.3785, "least_and_most_buckling_of_a_column_A": [0.34, 0.74], "volume_per_cation_site_A3": 24.21, "by_element": {"Ga": {"coordination": 4.0, "bond_A": 1.951, "bader_charge_e": 1.64}, "Y": {"coordination": 4.0, "bond_A": 2.205, "bader_charge_e": 1.99}, "N": {"coordination": 3.8, "bond_A": 1.97, "bader_charge_e": -1.7}}, "mean_stress_in_the_plane_GPa": -3.4}, "r²SCAN": {"a_A": 3.259, "c_A": 5.3}, "PBEsol": {"a_A": 3.254, "c_A": 5.293}, "LDA": {"a_A": 3.225, "c_A": 5.247}, "gap_eV": {"r²SCAN+rVV10": 2.36, "r²SCAN": 2.37, "PBEsol": 1.91, "LDA": 2.09, "HSE06": 3.26}}, "layered hexagonal (held flat)": {"r²SCAN+rVV10": {"a_A": 3.252, "c_A": 5.303, "c_over_a": 1.631, "mean_u": 0.5, "least_and_most_buckling_of_a_column_A": [0.0, 0.0], "volume_per_cation_site_A3": 24.28, "by_element": {"Ga": {"coordination": 3.1, "bond_A": 1.854, "bader_charge_e": 1.65}, "Y": {"coordination": 4.1, "bond_A": 2.186, "bader_charge_e": 2.0}, "N": {"coordination": 2.9, "bond_A": 1.87, "bader_charge_e": -1.71}}, "mean_stress_in_the_plane_GPa": -17.4}, "r²SCAN": {"a_A": 3.259, "c_A": 5.424}, "PBEsol": {"a_A": 3.254, "c_A": 5.299}, "LDA": {"a_A": 3.225, "c_A": 5.235}, "gap_eV": {"r²SCAN+rVV10": 2.16, "r²SCAN": 2.08, "PBEsol": 1.72, "LDA": 1.93, "HSE06": 2.96}, "last_filled_and_first_empty_levels'_shifts_from_the_wurtzite_phase_eV": {"HSE06": [0.28, -0.02]}}}, "r²SCAN+rVV10_structure_of_the_wurtzite_phase": {"cell_A": [[9.755, 0.0, 0.0], [0.0, 11.264, 0.0], [0.0, 0.0, 10.578]], "fractional_positions": {"Ga": "0.0016 0.0008 0.9991; 0.1625 0.2472 0.9976; 0.9973 0.1626 0.2478; 0.1619 0.4084 0.2465; 0.9934 0.9998 0.4995; 0.1557 0.2502 0.4980; 0.9971 0.1665 0.7489; 0.1637 0.4101 0.7526; 0.0078 0.5039 0.9957; 0.1570 0.7558 0.0027; 0.0024 0.6747 0.2493; 0.1580 0.9254 0.2473; 0.9945 0.5002 0.5070; 0.1559 0.7560 0.4994; 0.9966 0.6678 0.7486; 0.1568 0.9207 0.7531; 0.3281 0.9995 0.0009; 0.4986 0.2517 0.0053; 0.3289 0.1739 0.2446; 0.5092 0.4024 0.2500; 0.5061 0.2445 0.4935; 0.3285 0.1591 0.7523; 0.3296 0.4902 0.0150; 0.4988 0.7521 0.9988; 0.5026 0.9263 0.2529; 0.5072 0.7531 0.5084; 0.4996 0.9193 0.7498; 0.8335 0.2523 0.9935; 0.6706 0.1610 0.2548; 0.6747 0.9968 0.5011; 0.8336 0.2495 0.5056; 0.6686 0.1630 0.7427; 0.8406 0.4189 0.7534; 0.6657 0.5006 0.0002; 0.8425 0.7500 0.9960; 0.8398 0.9195 0.2535; 0.6756 0.5000 0.5115; 0.8352 0.7491 0.5066; 0.6751 0.6721 0.7524; 0.8404 0.9149 0.7469", "Y": "0.3321 0.0050 0.4938; 0.5072 0.4004 0.7527; 0.3261 0.6720 0.2335; 0.3296 0.4914 0.4822; 0.3266 0.6710 0.7573; 0.6681 0.0031 0.9956; 0.8456 0.4124 0.2499; 0.6695 0.6748 0.2519", "N": "0.9972 0.0045 0.1845; 0.1584 0.2464 0.1825; 0.9942 0.1634 0.4364; 0.1338 0.4062 0.4281; 0.9975 0.0050 0.6854; 0.1636 0.2454 0.6872; 0.9978 0.1656 0.9344; 0.1671 0.4121 0.9395; 0.0248 0.5162 0.1775; 0.1461 0.7699 0.1823; 0.9963 0.6635 0.4375; 0.1452 0.9143 0.4296; 0.0045 0.5006 0.6931; 0.1442 0.7629 0.6829; 0.0036 0.6657 0.9328; 0.1644 0.9189 0.9395; 0.3306 0.0058 0.1937; 0.5047 0.2388 0.1891; 0.3288 0.1932 0.4267; 0.5289 0.4062 0.4375; 0.3265 0.9946 0.7023; 0.4959 0.2183 0.6739; 0.3325 0.1673 0.9405; 0.4956 0.4178 0.9591; 0.3364 0.4740 0.2045; 0.5015 0.7754 0.1764; 0.3323 0.6867 0.4516; 0.5197 0.9110 0.4363; 0.3221 0.4886 0.6895; 0.5168 0.7582 0.6912; 0.3271 0.6608 0.9753; 0.4810 0.9101 0.9317; 0.6718 0.9992 0.2041; 0.8317 0.2307 0.1772; 0.6730 0.1620 0.4407; 0.8338 0.4151 0.4590; 0.6722 0.9971 0.6926; 0.8331 0.2519 0.6910; 0.6630 0.1897 0.9246; 0.8382 0.4206 0.9429; 0.6571 0.4932 0.1810; 0.8509 0.7620 0.1791; 0.6693 0.6640 0.4602; 0.8350 0.9121 0.4407; 0.6842 0.5091 0.6957; 0.8370 0.7518 0.6903; 0.6687 0.6691 0.9422; 0.8522 0.9092 0.9293"}}, "run_times": ["one phase's search with PET-MAD, and its r²SCAN+rVV10 relaxations in our DFT code (96 atoms): 162 s on 4 vCPUs (AMD EPYC).", "one phase's search with PET-MAD, and its r²SCAN+rVV10 relaxations in our DFT code (96 atoms): 152 s on 8 vCPUs (AMD EPYC).", "one phase's r²SCAN+rVV10 relaxations in our DFT code as a clamped film, with starts and steps from PET-MAD (96 atoms): 125 s on 8 vCPUs (Intel Xeon).", "one route's r²SCAN+rVV10 relaxations and elastic bands in our DFT code, with starts and steps from PET-MAD (96 atoms): 1,019 s on 8 vCPUs (AMD EPYC).", "r²SCAN+rVV10 single points in our DFT code, with a search for lower electronic states and Bader charges (96 atoms): 2,776 s on 8 vCPUs (Intel Xeon).", "the phases, bands and saddle relaxed again in r²SCAN, in our DFT code, with steps from PET-MAD (96 atoms): 976 s on 8 vCPUs (Intel Xeon).", "r²SCAN single points in our DFT code, with a search for lower electronic states (96 atoms): 395 s on 8 vCPUs (Intel Xeon).", "the phases, bands and saddle relaxed again in PBEsol, in our DFT code, with steps from PET-MAD (96 atoms): 641 s on 8 vCPUs (Intel Xeon).", "PBEsol single points in our DFT code, with a search for lower electronic states (96 atoms): 86 s on 8 vCPUs (Intel Xeon).", "the phases, bands and saddle relaxed again in LDA, in our DFT code, with steps from PET-MAD (96 atoms): 784 s on 8 vCPUs (Intel Xeon).", "LDA single points in our DFT code, with a search for lower electronic states (96 atoms): 78 s on 8 vCPUs (Intel Xeon).", "HSE06 single points in our DFT code, with a search for lower electronic states (96 atoms): 1,097 s on 16 vCPUs (Intel Xeon)."]}